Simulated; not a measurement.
{"material": "amorphous SiO₂/largely crystalline HfO₂ with an oxide layer of 75% Ta and 25% Y", "family": "dipole layers between amorphous silica and largely crystalline hafnia", "design": {"dopant": "Ta", "codopant": "Y", "share": 25}, "added_cations_1e14_per_cm2": {"Ta": 5.44, "Y": 1.81}, "method": "Learned potentials made this structure. NEP89 quenched the two films, and PET-MAD relaxed them, and then, with every mass set to 25 u, melted the middle of the stack at 5000 K, held it at 3200 K for 4.5 ps, cooled it to 1400 K in 9 ps and then to 100 K, and relaxed it. r²SCAN at 500 eV (PAW, Γ point, dipole correction) then relaxed it for up to 12 steps, towards 0.12 eV/Å. Atoms tagged 0 stayed where the potentials put them, and those tagged 2 moved as one body. The undoped stacks' and crystalline oxides' values were calculated beforehand in the DFT code, with the same PAW files. A threshold shift is the vacuum step of a blank, which is the same stack with a layer of HfO₂, less this stack's.", "check_against_measurements": "This method missed its check: for six elements, differences between mean shifts were 0.32 V off, where 0.25 was allowed and predicting no change gives 0.44. That supports a large change's direction, and not its size. The other quantities are unchecked. Measured with Y alone, in other stacks: −0.14 V for 0.1 nm of its oxide, and −0.22 V for 0.7 nm (Zheng et al., IEEE Transactions on Electron Devices, 2022).", "limits": "There is no silicon channel, gate metal or fixed charge, and the layer was put at the interface by hand. The potentials have no explicit long-range electrostatics. PET-MAD's energies favour large dipoles more than r²SCAN's do, so it probably exaggerates differences between layers. The slab's free faces can set its gap. The melt's height is fixed by an assumed volume for each oxide, which the added thickness mostly repeats.", "note": "This is one small glass. Its step scatters from glass to glass by 0.6 to 1.2 V, depending on the layer, so only the mean of many is a prediction. A state's shares are as the DFT code divides it among the atoms, and another division would give other shares.", "zero_of_the_shifts": "The blank only adds HfO₂ to HfO₂, which should shift nothing, yet its vacuum step lies 0.26 ± 0.05 V from that of the stack with no layer, for an unknown cause. So the zero of these shifts is unsure by about that much, and those from the blank were mostly more negative than the measured ones. This layer's mean shift is negative from the blank and positive from the stack with no layer, so the calculation doesn't show which way it moves a threshold.", "threshold_shift_of_all_cells_V": {"mean": -0.207, "standard_error": 0.069, "cells": 126, "mean_from_the_stack_with_no_layer": 0.056}, "r2SCAN": {"vacuum_step_hafnia_less_silica_eV": -1.519, "slab_gap_eV": 3.53, "highest_filled_state_shares": {"Si": 0.0, "O": 0.96, "Hf": 0.04, "Y": 0.0, "Ta": 0.0}, "lowest_empty_state_shares": {"Si": 0.0, "O": 0.37, "Hf": 0.05, "Y": 0.01, "Ta": 0.57}, "threshold_shift_V": 0.046, "largest_force_left_eV_per_angstrom": 0.091, "dopants": {"Ta": {"effective_coordination_number": 4.99, "oxygen_bond_angstrom": 1.943, "share_of_its_oxygens_on_Si": 0.17, "share_of_its_oxygens_on_Hf": 0.58}, "Y": {"effective_coordination_number": 5.01, "oxygen_bond_angstrom": 2.246, "share_of_its_oxygens_on_Si": 0.36, "share_of_its_oxygens_on_Hf": 0.36}}, "Si_O_Si_bridges": 43, "oxygens_on_one_Si": 10, "O_O_bonds": 0}, "structure_from_the_learned_potentials": {"cell_angstrom": [10.5, 10.5, 30.0], "elements": "Si Si O O O O O Si O O Si O O O Si O O O Si O O Si Si O O O O Si O O O O Si O Si O Si O Si O O O O O Si O Si Si Si O O Si Si O O O O O O Si O O O O O Si O Si Si O Si O O O O Hf O Hf Hf Hf O O O O O O Hf Hf Hf O O O Hf Hf Hf O O O O O Hf O O O O Hf Hf O O Hf O Hf O O O Hf Hf O O O Hf Hf O O Hf O Hf Hf O Hf O Hf O O O O O O O O O O O O O O Y O O Ta O O O O O O O O O Ta O O Y Ta Ta O Ta O O Ta", "tags": "00011101010000001100100100011011000111101101111110000000010110110001011022212212211211211212211211212222111122221212121212111122212211111111222211111111111111111111111111", "positions_angstrom": [[7.484, 8.54, 6.375], [7.099, 0.85, 6.364], [1.597, 6.34, 6.033], [5.514, 0.125, 12.015], [5.265, 4.455, 12.229], [8.183, 0.055, 11.685], [4.735, 9.194, 9.042], [2.799, 8.91, 13.666], [6.748, 2.186, 5.497], [0.234, 0.373, 11.92], [2.865, 2.581, 6.5], [6.34, 3.605, 7.608], [8.898, 7.745, 6.422], [1.711, 3.65, 6.063], [1.023, 4.974, 6.674], [5.766, 0.5, 7.263], [3.846, 3.915, 14.987], [7.928, 4.248, 13.034], [5.43, 6.338, 6.138], [4.28, 2.982, 5.86], [6.558, 2.367, 11.204], [6.027, 9.98, 8.514], [9.657, 0.68, 8.194], [9.885, 2.928, 11.671], [5.428, 6.012, 7.754], [2.886, 7.628, 7.99], [1.308, 4.886, 8.276], [3.486, 2.335, 14.712], [1.248, 6.456, 10.611], [9.919, 5.189, 6.482], [6.685, 0.337, 9.659], [10.364, 4.863, 13.577], [6.574, 5.019, 8.39], [10.076, 2.051, 8.988], [5.82, 3.424, 6.067], [1.638, 3.035, 10.286], [6.782, 0.741, 11.196], [2.962, 10.28, 12.786], [1.271, 7.969, 11.215], [6.456, 7.503, 5.709], [3.519, 1.285, 10.671], [9.984, 4.625, 9.884], [7.07, 8.876, 7.923], [8.826, 2.838, 16.94], [5.697, 3.739, 10.869], [6.597, 4.742, 9.965], [9.391, 3.618, 13.048], [4.038, 0.806, 12.145], [9.663, 10.057, 11.06], [3.097, 2.569, 8.099], [2.08, 8.963, 5.903], [1.762, 10.338, 6.734], [2.645, 7.499, 6.385], [8.332, 1.097, 7.383], [2.472, 10.2, 8.178], [7.482, 9.965, 5.563], [10.321, 6.966, 8.433], [2.396, 8.758, 10.33], [4.007, 6.961, 5.696], [0.489, 5.785, 9.358], [9.157, 10.477, 15.311], [2.395, 1.121, 5.979], [9.518, 10.15, 9.428], [4.322, 3.588, 10.033], [0.201, 0.15, 7.063], [9.241, 6.435, 7.312], [7.943, 5.784, 8.003], [0.012, 3.101, 10.17], [3.154, 8.936, 8.911], [10.226, 8.504, 11.199], [3.096, 2.59, 9.732], [5.884, 4.93, 5.411], [5.595, 4.171, 22.573], [5.597, 7.671, 22.566], [8.122, 0.677, 22.767], [4.847, 6.405, 18.397], [8.119, 7.676, 22.764], [4.338, 0.671, 24.15], [1.791, 0.733, 20.088], [9.588, 4.173, 24.162], [2.868, 7.668, 22.757], [6.413, 6.235, 14.46], [1.71, 9.446, 20.942], [0.348, 0.684, 22.568], [6.115, 7.993, 18.792], [8.445, 8.853, 18.034], [4.34, 4.169, 24.155], [6.17, 4.402, 13.925], [8.958, 0.38, 20.425], [5.628, 2.423, 24.53], [4.557, 5.986, 16.43], [0.344, 4.171, 22.579], [9.588, 7.674, 24.151], [6.392, 4.236, 20.028], [10.022, 3.814, 20.724], [3.189, 2.417, 24.585], [0.309, 8.935, 16.75], [6.473, 5.318, 18.286], [0.38, 9.426, 24.513], [0.498, 4.211, 19.029], [1.756, 9.422, 23.046], [0.346, 7.67, 22.568], [2.872, 0.674, 22.759], [3.189, 9.419, 24.571], [8.376, 4.115, 19.659], [5.736, 0.76, 20.373], [2.444, 4.454, 19.688], [4.43, 5.058, 19.926], [8.438, 5.929, 24.583], [9.592, 0.675, 24.153], [5.599, 0.681, 22.571], [1.752, 2.421, 23.059], [9.895, 7.884, 14.426], [5.628, 9.422, 24.517], [5.587, 2.639, 18.62], [7.004, 5.924, 23.055], [2.672, 4.955, 16.364], [8.12, 4.174, 22.776], [6.902, 0.625, 16.496], [3.19, 5.924, 24.581], [0.601, 7.715, 20.322], [7.007, 9.426, 23.054], [1.555, 5.92, 20.867], [7.019, 6.05, 20.909], [5.326, 7.542, 15.373], [6.648, 2.388, 20.969], [4.337, 7.668, 24.145], [1.752, 5.918, 23.058], [8.441, 9.424, 24.582], [7.822, 7.703, 20.071], [0.378, 5.926, 24.529], [7.004, 2.425, 23.061], [6.938, 9.571, 20.938], [5.093, 10.459, 18.476], [1.958, 6.524, 15.199], [4.2, 1.969, 13.284], [3.774, 1.378, 19.996], [3.966, 8.424, 16.909], [1.744, 8.186, 18.672], [1.589, 2.696, 20.833], [8.44, 2.424, 24.589], [5.628, 5.922, 24.522], [0.38, 2.421, 24.532], [2.868, 4.17, 22.773], [7.47, 0.558, 19.067], [9.438, 8.915, 20.678], [9.266, 4.868, 17.801], [0.588, 4.762, 16.289], [6.756, 2.798, 14.985], [2.229, 9.137, 17.15], [2.939, 3.257, 17.92], [9.241, 6.569, 16.343], [0.023, 0.627, 19.292], [9.307, 2.151, 21.171], [9.512, 6.671, 19.525], [4.159, 1.564, 16.03], [2.081, 9.471, 15.039], [1.814, 7.977, 12.757], [4.226, 8.252, 13.944], [6.733, 9.737, 17.736], [6.944, 8.604, 16.029], [2.456, 0.323, 18.006], [0.523, 0.612, 13.994], [9.144, 8.616, 16.052], [8.164, 1.803, 15.638], [1.92, 2.062, 14.664], [0.144, 6.13, 14.954], [9.44, 2.358, 14.14], [2.756, 5.816, 18.186], [4.136, 1.749, 17.926]]}, "structure_after_r2SCAN": {"cell_angstrom": [10.5, 10.5, 30.0], "elements": "Si Si O O O O O Si O O Si O O O Si O O O Si O O Si Si O O O O Si O O O O Si O Si O Si O Si O O O O O Si O Si Si Si O O Si Si O O O O O O Si O O O O O Si O Si Si O Si O O O O Hf O Hf Hf Hf O O O O O O Hf Hf Hf O O O Hf Hf Hf O O O O O Hf O O O O Hf Hf O O Hf O Hf O O O Hf Hf O O O Hf Hf O O Hf O Hf Hf O Hf O Hf O O O O O O O O O O O O O O Y O O Ta O O O O O O O O O Ta O O Y Ta Ta O Ta O O Ta", "tags": "00011101010000001100100100011011000111101101111110000000010110110001011022212212211211211212211211212222111122221212121212111122212211111111222211111111111111111111111111", "positions_angstrom": [[7.484, 8.54, 6.375], [7.099, 0.85, 6.364], [1.597, 6.34, 6.033], [5.545, 0.048, 11.945], [5.3, 4.439, 12.23], [8.21, 0.024, 11.675], [4.735, 9.194, 9.042], [2.899, 8.802, 13.585], [6.748, 2.186, 5.497], [0.279, 0.329, 11.894], [2.865, 2.581, 6.5], [6.34, 3.605, 7.608], [8.898, 7.745, 6.422], [1.711, 3.65, 6.063], [1.023, 4.974, 6.674], [5.766, 0.5, 7.263], [4.019, 3.772, 14.913], [7.954, 4.13, 13.025], [5.43, 6.338, 6.138], [4.28, 2.982, 5.86], [6.575, 2.335, 11.214], [6.027, 9.98, 8.514], [9.657, 0.68, 8.194], [9.89, 2.847, 11.624], [5.428, 6.012, 7.754], [2.886, 7.628, 7.99], [1.308, 4.886, 8.276], [3.591, 2.207, 14.633], [1.268, 6.428, 10.594], [9.919, 5.189, 6.482], [6.722, 0.342, 9.633], [10.416, 4.751, 13.5], [6.574, 5.019, 8.39], [10.076, 2.051, 8.988], [5.82, 3.424, 6.067], [1.66, 3.003, 10.292], [6.816, 0.714, 11.175], [3.011, 10.188, 12.724], [1.282, 7.938, 11.191], [6.456, 7.503, 5.709], [3.519, 1.193, 10.594], [10.0, 4.611, 9.896], [7.07, 8.876, 7.923], [8.866, 2.736, 16.821], [5.72, 3.711, 10.874], [6.598, 4.723, 9.961], [9.416, 3.512, 13.012], [4.065, 0.715, 12.053], [9.687, 10.028, 11.047], [3.097, 2.569, 8.099], [2.08, 8.963, 5.903], [1.762, 10.338, 6.734], [2.645, 7.499, 6.385], [8.332, 1.097, 7.383], [2.472, 10.2, 8.178], [7.482, 9.965, 5.563], [10.321, 6.966, 8.433], [2.393, 8.751, 10.322], [4.007, 6.961, 5.696], [0.484, 5.775, 9.352], [9.254, 10.359, 15.245], [2.395, 1.121, 5.979], [9.537, 10.14, 9.421], [4.338, 3.519, 10.065], [0.201, 0.15, 7.063], [9.241, 6.435, 7.312], [7.943, 5.784, 8.003], [0.037, 3.085, 10.155], [3.154, 8.936, 8.911], [10.24, 8.473, 11.19], [3.108, 2.545, 9.724], [5.884, 4.93, 5.411], [5.828, 4.021, 22.426], [5.831, 7.522, 22.42], [8.356, 0.528, 22.62], [5.057, 6.221, 18.269], [8.353, 7.526, 22.617], [4.572, 0.521, 24.004], [2.002, 0.58, 19.976], [9.822, 4.024, 24.016], [3.102, 7.518, 22.611], [6.545, 6.134, 14.383], [1.952, 9.28, 20.797], [0.581, 0.534, 22.422], [6.279, 7.826, 18.687], [8.597, 8.662, 17.951], [4.573, 4.019, 24.009], [6.193, 4.295, 13.919], [9.158, 0.239, 20.295], [5.862, 2.273, 24.383], [4.725, 5.869, 16.297], [0.578, 4.021, 22.432], [9.822, 7.524, 24.004], [6.615, 4.074, 19.892], [10.23, 3.687, 20.587], [3.422, 2.267, 24.438], [0.448, 8.874, 16.667], [6.684, 5.149, 18.137], [0.614, 9.276, 24.366], [0.715, 4.06, 18.896], [1.99, 9.272, 22.899], [0.58, 7.52, 22.422], [3.106, 0.524, 22.613], [3.423, 9.269, 24.424], [8.584, 3.962, 19.528], [5.931, 0.624, 20.249], [2.669, 4.27, 19.583], [4.651, 4.883, 19.804], [8.672, 5.779, 24.437], [9.825, 0.525, 24.007], [5.833, 0.532, 22.424], [1.986, 2.272, 22.912], [10.04, 7.774, 14.343], [5.862, 9.272, 24.371], [5.794, 2.469, 18.489], [7.238, 5.774, 22.909], [2.823, 4.839, 16.259], [8.354, 4.025, 22.629], [6.945, 0.473, 16.403], [3.424, 5.774, 24.435], [0.81, 7.558, 20.197], [7.241, 9.276, 22.908], [1.787, 5.764, 20.731], [7.24, 5.894, 20.768], [5.459, 7.461, 15.241], [6.892, 2.229, 20.829], [4.571, 7.519, 23.999], [1.986, 5.769, 22.911], [8.675, 9.275, 24.435], [8.036, 7.562, 19.94], [0.612, 5.776, 24.383], [7.238, 2.275, 22.914], [7.168, 9.422, 20.794], [5.25, 10.278, 18.398], [2.122, 6.405, 15.099], [4.228, 1.894, 13.165], [3.987, 1.256, 19.883], [4.123, 8.308, 16.753], [1.912, 8.001, 18.522], [1.816, 2.547, 20.705], [8.674, 2.274, 24.443], [5.862, 5.773, 24.376], [0.614, 2.271, 24.386], [3.102, 4.02, 22.626], [7.664, 0.406, 18.923], [9.665, 8.779, 20.545], [9.469, 4.713, 17.678], [0.76, 4.629, 16.163], [6.802, 2.608, 14.853], [2.39, 9.01, 17.038], [3.144, 3.079, 17.813], [9.451, 6.455, 16.266], [0.238, 0.475, 19.18], [9.551, 2.008, 21.032], [9.723, 6.499, 19.439], [4.287, 1.38, 15.891], [2.222, 9.362, 14.973], [1.858, 7.896, 12.718], [4.331, 8.131, 13.801], [6.885, 9.579, 17.648], [7.11, 8.461, 15.934], [2.658, 0.167, 17.927], [0.618, 0.531, 13.958], [9.294, 8.49, 15.967], [8.209, 1.66, 15.551], [2.016, 1.979, 14.646], [0.298, 6.018, 14.844], [9.505, 2.239, 14.078], [2.957, 5.635, 18.078], [4.339, 1.584, 17.793]]}, "run_times": ["melt and quench of 2 cells with the learned potential PET-MAD, 64 runs (170 atoms): 2,291 to 6,774 s each on 4 vCPUs (AMD EPYC, Intel Xeon).", "r²SCAN relaxation, 128 runs (170 atoms): 118 to 1,296 s each on 16 vCPUs (AMD EPYC, Intel Xeon).", "HSE06 single point, 4 runs (170 atoms): 442 to 1,157 s each on 16 vCPUs (AMD EPYC)."]}